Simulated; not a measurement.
{"formula": "CsGaHP3O10", "space_group": "C2", "property": "large polarons", "method": {"name": "r²SCAN, by Fröhlich's model and Feynman's solution of it, from the band masses, the Born charges and the vibrations at Γ", "program": "dft", "known_error": "In our tests on six simple semiconductors and halides, the electrons' coupling lay within 20% of the value that follows from measurements in five (listed by Devreese, arXiv:cond-mat/0004497) and was half of it in CuCl (whose measured phonon we took from memory), and holes, edges of d or f bands and compounds of Pb, Bi or Po weren't tested."}, "notes": ["The remaining notes are on the crystal's structure and ground state.", "The gap in r²SCAN is typically 20 to 30% too narrow, by our tests."], "caution": "Some of these results are doubtful; see the notes after them.", "values": {"electron_frohlich_coupling": null, "electron_polaron_binding_meV": null, "electron_polaron_mass_m_e": null, "hole_frohlich_coupling": null, "hole_polaron_binding_meV": null, "hole_polaron_mass_m_e": null, "mean_longitudinal_polar_phonon_meV": null}, "structure": {"cell": {"a": 9.066, "b": 8.756, "c": 6.23, "beta": 111.88}, "sites": [["Cs", "2a", 0, 0, 0], ["Ga", "2b", 0, 0.6645, 0.5], ["H", "2b", 0, 0.2541, 0.5], ["P", "2a", 0, 0.5678, 0], ["P", "4c", 0.1819, 0.3831, 0.3946], ["O", "4c", 0.0517, 0.6603, 0.8383], ["O", "4c", 0.0596, 0.2568, 0.3579], ["O", "4c", 0.1431, 0.4581, 0.1384], ["O", "4c", 0.1494, 0.8297, 0.534], ["O", "4c", 0.1658, 0.5103, 0.5495]], "relaxed_in": "r²SCAN", "starting_structure": "a measured one from the Crystallography Open Database"}, "ground_state": {"method": "r²SCAN", "program": "dft", "energy_above_hull_meV_per_atom": 0, "magnetic_order": "none"}, "notes_on_the_results": {"notes": ["A vibration at Γ is imaginary, at 387i cm⁻¹, so the crystal would distort. That vibration's kinetic energy is 56% H, 29% P and 14% O. The model can't be solved with that vibration. ε∞, which doesn't depend on the vibrations, is 2.41."]}, "run_times": {"this_property": ["r²SCAN DFPT Γ-point phonons, permittivity and Born charges with their ground state (16 atoms, 45 k-points, further k-points of its own for the field's response): 38 s on 16 vCPUs (AMD EPYC).", "r²SCAN single point with band energies, 2 runs (16 atoms, 45 k-points, bands at 105 k-points): 13 to 14 s each on 16 vCPUs (AMD EPYC).", "Together these used 17 vCPU-minutes."]}}